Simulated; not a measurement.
{"formula": "Na2IrH5", "space_group": "Pnma", "property": "effective masses", "method": {"name": "r²SCAN without spin–orbit coupling or phonons, as the bare bands' conductivity masses, averaged over each edge's carriers at 300 K", "program": "The DFT code and BoltzTraP2 26.3.1"}, "notes": ["A carrier's mass is the harmonic mean over directions.", "The distance to the next band is the least at one k-point, among the states within 0.1 eV of the edge.", "Spin–orbit coupling on its heavy atoms can change the masses markedly.", "Coordinates of k are in the reciprocal axes of the conventional cell.", "The remaining notes are on the crystal's structure and ground state.", "The gap in r²SCAN is typically 20 to 30% too narrow, by our tests.", "With spin–orbit coupling a gap in r²SCAN is usually too narrow, so it needn't be nearer the real one than the gap without."], "caution": "Some of these results are doubtful; see the notes after them.", "values": {"electron_mass_mₑ": 0.82, "electron_masses_by_direction_mₑ": {"along b": 0.38, "along a": 1.2, "along c": 4.0}, "electron_density_of_states_mass_mₑ": 4.4, "effective_density_of_conduction_states_at_300_K_per_cm3": 2.3e+20, "conduction_bottom_at": "near k = (0.31, 0.32, 0.18)", "distance_to_the_next_conduction_band_eV": 0.0, "hole_mass_mₑ": 15, "hole_masses_by_direction_mₑ": {"along b": 10, "along c": 19, "along a": 24}, "hole_density_of_states_mass_mₑ": 17, "effective_density_of_valence_states_at_300_K_per_cm3": 1.7e+21, "valence_top_at": "Γ", "distance_to_the_next_valence_band_eV": 0.0}, "structure": {"cell": {"a": 6.53, "b": 4.958, "c": 10.05}, "sites": [["Na", "4c", 0.0187, 0.25, 0.2105], ["Na", "4c", 0.3338, 0.25, 0.9182], ["Ir", "4c", 0.3329, 0.25, 0.5599], ["H", "4a", 0, 0, 0], ["H", "4c", 0.2006, 0.25, 0.4141], ["H", "4c", 0.4601, 0.25, 0.7009], ["H", "8d", 0.1806, 0.0245, 0.6193]], "relaxed_in": "r²SCAN", "starting_structure": "a calculated one from the Alexandria database"}, "ground_state": {"method": "r²SCAN", "program": "dft", "energy_above_hull_meV_per_atom": 15, "magnetic_order": "none"}, "notes_on_the_results": {"on_the_method": {"known_error": "We have no test on bands as narrow as its holes', whose masses depend strongly on the functional, and whose real carriers often hop as small polarons."}}, "run_times": {"this_property": ["r²SCAN single point with band energies, 6 runs (32 atoms, 36 k-points): from 9 s (bands at 42 k-points) to 33 s (bands at 264 k-points) on 16 vCPUs (Intel Xeon), summing to 2.2 min.", "r²SCAN single point with band energies (32 atoms, 36 k-points, bands at 1 k-point): 15 s on 4 vCPUs (Intel Xeon).", "BoltzTraP2, band interpolation and Boltzmann transport (32 atoms, 10 bands, 771 irreducible k-points): 20 s on 4 vCPUs (AMD EPYC).", "Together these used 38 vCPU-minutes."]}}